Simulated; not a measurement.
{"material": "amorphous Si₀.₈Al₀.₂O₀.₄₂N₀.₉₉ on GaN", "family": "amorphous insulators on GaN and silicon carbide", "design": {"channel": "GaN", "host": "Si", "guest": "Al", "share": 0.2, "nitrogen": 0.7}, "what": "one cell of amorphous Si₀.₈Al₀.₂O₀.₄₂N₀.₉₉", "formula": "Al11N53O23Si43", "method": "Quenched from the melt with the learned potential PET-MAD, which also gave the vibrations, and relaxed with its cell in r²SCAN (our DFT code). The gap with vibrations is from one snapshot, so its difference from the gap at rest is noisy. A gap is at Γ. It passes over one filled level for every 20 anions, and up to as many empty ones that are spread over fewer than ten atoms. The optical permittivity is from r²SCAN in VASP.", "check_against_measurements": {"summary": "Barriers for holes were compared with 18 photoemission values from three groups, mostly of simple oxides on GaN. A change of insulator within one group's values was 0.63 eV off, against 1.03 eV for predicting no change, but among the metal oxides alone it was hardly better than predicting no change. Barriers for electrons failed the same check (1.6 eV off, no better than no change), and oxynitrides, the interface's own dipole and the other properties are unchecked.", "properties": {"barrier for holes": {"bar": "missed, with an error in a change of 0.63 eV, where 0.5 was allowed and predicting no change gives 1.03", "least_change_taken_as_resolved": "0.65 eV"}}, "failed": {"barrier for electrons": "an error in a change of 1.63 eV, against a bar of 0.50 and 1.60 for predicting no change"}}, "known_limit": "Against 12 measured cases on GaN and SiC, ten of this method's conduction edges were within about 0.8 eV, as often high as low. MgO's was about 3 eV too low, and that of an oxide of Al and Ti 1.5 eV too high. So a change in the barrier for electrons between insulators was no better than predicting none.", "caveats": ["By our own rule, a cell is partly crystallised if its cations' strongest Bragg peak is over half a perfect crystal's. Glassy ones have 0.15 to 0.4 of it, and some lie between.", "The hybrid's gaps of these glasses can miss those of real films by about 2 eV either way. Silica's is 9.9 eV against a measured 8.9 (Afanas'ev and Stesmans, 2000), and MgO's barriers on GaN are 2.3 eV for holes and 0.1 for electrons, against a measured 1.2 and 2.8 (Supardan and colleagues, 2019)."], "quench_ps": 13.8, "partly_crystallised": false, "density_g_cm3": 2.664, "optical_permittivity_zz": 3.252, "gap_ev": {"r2scan": 3.367, "hse06": 4.28, "dielectric_dependent_pbe0": 5.532, "dielectric_dependent_pbe0_with_vibrations": 5.223}, "cations": {"Al": {"anions_around": 4.0, "median_bond_angstrom": 1.852}, "Si": {"anions_around": 3.977, "median_bond_angstrom": 1.718}}, "largest_force_left_ev_angstrom": 0.028, "structure_from_learned_potential": {"lattice_angstrom": [[11.764, 0.0, 0.0], [0.0, 11.764, 0.0], [0.0, 0.0, 11.764]], "sites_fractional": [["Si", 0.558, 0.7235, 0.3421], ["N", 0.7864, 0.2499, 0.9248], ["O", 0.2233, 0.5336, 0.4416], ["Al", 0.9645, 0.5658, 0.8716], ["Si", 0.0931, 0.9169, 0.9006], ["Si", 0.1267, 0.4609, 0.9718], ["N", 0.0439, 0.9453, 0.7668], ["N", 0.9165, 0.0687, 0.432], ["Si", 0.834, 0.1724, 0.4035], ["O", 0.0634, 0.7332, 0.0954], ["O", 0.09, 0.238, 0.4664], ["Si", 0.2992, 0.9295, 0.918], ["N", 0.2792, 0.4474, 0.9513], ["N", 0.633, 0.4282, 0.5086], ["Si", 0.9323, 0.7452, 0.033], ["N", 0.99, 0.838, 0.3821], ["N", 0.3079, 0.6667, 0.0515], ["N", 0.1702, 0.1708, 0.7429], ["Si", 0.19, 0.1538, 0.4307], ["O", 0.4469, 0.1174, 0.8501], ["N", 0.4159, 0.9404, 0.9936], ["N", 0.0483, 0.6376, 0.3218], ["Si", 0.5033, 0.3493, 0.0875], ["N", 0.8012, 0.4315, 0.6267], ["Si", 0.5463, 0.5929, 0.1871], ["Si", 0.1524, 0.1535, 0.8826], ["N", 0.1837, 0.0228, 0.9357], ["Si", 0.271, 0.3253, 0.0413], ["N", 0.1387, 0.3673, 0.0818], ["O", 0.4756, 0.1169, 0.247], ["Al", 0.2743, 0.2415, 0.6517], ["O", 0.3204, 0.9273, 0.7745], ["Si", 0.1759, 0.7032, 0.9999], ["Si", 0.0431, 0.3343, 0.1861], ["Si", 0.304, 0.4876, 0.5435], ["Si", 0.933, 0.2844, 0.9486], ["N", 0.4395, 0.5498, 0.5304], ["Si", 0.879, 0.1821, 0.1578], ["Al", 0.0239, 0.831, 0.653], ["N", 0.2521, 0.0633, 0.1812], ["Si", 0.1008, 0.5701, 0.6358], ["Al", 0.3296, 0.4655, 0.7872], ["Si", 0.2652, 0.9507, 0.2854], ["N", 0.0807, 0.4096, 0.2984], ["Si", 0.734, 0.7536, 0.1926], ["N", 0.31, 0.3438, 0.5361], ["N", 0.5985, 0.0076, 0.4369], ["O", 0.0356, 0.9643, 0.1656], ["Al", 0.1356, 0.045, 0.6627], ["N", 0.8876, 0.3241, 0.0959], ["N", 0.671, 0.7997, 0.3033], ["N", 0.8679, 0.6322, 0.9725], ["N", 0.0234, 0.4912, 0.5334], ["Si", 0.5001, 0.6725, 0.5861], ["N", 0.0276, 0.1884, 0.9336], ["Al", 0.0739, 0.7782, 0.2602], ["Si", 0.663, 0.4843, 0.6403], ["Si", 0.7564, 0.3483, 0.5084], ["Si", 0.48, 0.0634, 0.3774], ["Si", 0.1072, 0.0725, 0.2121], ["Al", 0.0258, 0.3672, 0.4398], ["Al", 0.5486, 0.672, 0.7992], ["N", 0.4588, 0.7083, 0.2272], ["N", 0.377, 0.2834, 0.1311], ["Si", 0.3815, 0.5525, 0.9994], ["Si", 0.5279, 0.4834, 0.4265], ["O", 0.2736, 0.2255, 0.9429], ["O", 0.6246, 0.0753, 0.971], ["O", 0.2393, 0.1094, 0.5543], ["N", 0.2359, 0.5266, 0.6717], ["O", 0.4553, 0.9363, 0.5949], ["Si", 0.512, 0.0092, 0.9166], ["N", 0.234, 0.8152, 0.2457], ["N", 0.5564, 0.9253, 0.8052], ["N", 0.9823, 0.5689, 0.7242], ["O", 0.6033, 0.4176, 0.746], ["Si", 0.9049, 0.5285, 0.6082], ["Al", 0.9878, 0.6962, 0.4495], ["Si", 0.4085, 0.244, 0.8628], ["N", 0.4783, 0.1763, 0.4735], ["N", 0.3658, 0.3195, 0.754], ["N", 0.293, 0.215, 0.346], ["O", 0.8001, 0.1874, 0.2687], ["Si", 0.6089, 0.1298, 0.5326], ["O", 0.085, 0.7073, 0.5829], ["O", 0.6562, 0.6864, 0.8963], ["Al", 0.9074, 0.9482, 0.0917], ["N", 0.8828, 0.8041, 0.716], ["Si", 0.349, 0.1672, 0.2195], ["N", 0.835, 0.0785, 0.0671], ["N", 0.4755, 0.4962, 0.1014], ["Si", 0.7579, 0.0998, 0.9415], ["O", 0.3747, 0.9689, 0.3664], ["N", 0.0229, 0.1897, 0.1992], ["O", 0.4555, 0.3842, 0.3625], ["Si", 0.5687, 0.4379, 0.8764], ["N", 0.675, 0.6398, 0.1217], ["Si", 0.0124, 0.969, 0.4297], ["O", 0.252, 0.5811, 0.2372], ["N", 0.6338, 0.1059, 0.6678], ["Si", 0.7232, 0.609, 0.9861], ["N", 0.7867, 0.0036, 0.8284], ["N", 0.6811, 0.8749, 0.6195], ["Si", 0.7402, 0.3453, 0.0295], ["O", 0.9963, 0.4156, 0.9137], ["O", 0.8773, 0.3244, 0.4299], ["N", 0.1393, 0.0282, 0.356], ["N", 0.5015, 0.3258, 0.9427], ["N", 0.6363, 0.6282, 0.6569], ["N", 0.6926, 0.4667, 0.9576], ["O", 0.6364, 0.3196, 0.1226], ["O", 0.8583, 0.6509, 0.5401], ["N", 0.9575, 0.8726, 0.9509], ["Si", 0.5726, 0.8965, 0.5254], ["Si", 0.6689, 0.9821, 0.7243], ["N", 0.1957, 0.8173, 0.9209], ["Si", 0.3176, 0.7009, 0.2006], ["Si", 0.4411, 0.8831, 0.7206], ["N", 0.8499, 0.8082, 0.1327], ["Al", 0.7637, 0.7453, 0.6321], ["N", 0.5821, 0.5724, 0.3278], ["N", 0.4607, 0.5475, 0.8679], ["N", 0.7198, 0.2121, 0.4836], ["Si", 0.39, 0.2838, 0.4344], ["O", 0.0703, 0.9483, 0.5608], ["N", 0.5273, 0.7634, 0.4763], ["Si", 0.8972, 0.9111, 0.8101], ["N", 0.446, 0.7377, 0.7039], ["Si", 0.1496, 0.5406, 0.3227], ["N", 0.1049, 0.5951, 0.9363]]}, "structure_after_r2scan": {"lattice_angstrom": [[11.502, -0.081, -0.023], [-0.081, 11.806, -0.11], [-0.023, -0.11, 12.002]], "sites_fractional": [["Si", 0.5619, 0.7209, 0.3453], ["N", 0.7865, 0.2519, 0.9242], ["O", 0.2267, 0.5292, 0.4404], ["Al", 0.9656, 0.5659, 0.8701], ["Si", 0.0946, 0.9157, 0.8987], ["Si", 0.1262, 0.4624, 0.9759], ["N", 0.0466, 0.9421, 0.7663], ["N", 0.911, 0.0681, 0.4221], ["Si", 0.83, 0.1739, 0.3984], ["O", 0.0626, 0.7348, 0.0954], ["O", 0.0877, 0.24, 0.4652], ["Si", 0.3014, 0.9284, 0.917], ["N", 0.2783, 0.4466, 0.9532], ["N", 0.6344, 0.4295, 0.5083], ["Si", 0.9312, 0.7485, 0.0309], ["N", 0.9888, 0.8348, 0.3833], ["N", 0.3094, 0.6669, 0.0552], ["N", 0.1714, 0.1671, 0.7429], ["Si", 0.1873, 0.1536, 0.4311], ["O", 0.4433, 0.1171, 0.8487], ["N", 0.4202, 0.9408, 0.991], ["N", 0.048, 0.6355, 0.3247], ["Si", 0.5026, 0.3499, 0.0849], ["N", 0.8027, 0.4289, 0.6276], ["Si", 0.5466, 0.5914, 0.1891], ["Si", 0.1534, 0.151, 0.8798], ["N", 0.186, 0.023, 0.9332], ["Si", 0.2701, 0.3251, 0.0416], ["N", 0.1368, 0.3699, 0.0832], ["O", 0.4787, 0.1189, 0.252], ["Al", 0.2745, 0.2408, 0.6516], ["O", 0.3201, 0.9219, 0.776], ["Si", 0.1771, 0.7048, 0.0024], ["Si", 0.0411, 0.3357, 0.1863], ["Si", 0.3055, 0.4858, 0.5435], ["Si", 0.9347, 0.2847, 0.9496], ["N", 0.4424, 0.5492, 0.5286], ["Si", 0.8759, 0.1832, 0.1569], ["Al", 0.0213, 0.831, 0.6524], ["N", 0.2515, 0.0625, 0.1841], ["Si", 0.1041, 0.5732, 0.6361], ["Al", 0.328, 0.4647, 0.7875], ["Si", 0.2635, 0.9514, 0.2843], ["N", 0.0808, 0.4097, 0.2987], ["Si", 0.7338, 0.7551, 0.1923], ["N", 0.3115, 0.3423, 0.5392], ["N", 0.5984, 0.0061, 0.4407], ["O", 0.0309, 0.9671, 0.1665], ["Al", 0.1325, 0.0446, 0.6603], ["N", 0.889, 0.3243, 0.0959], ["N", 0.6778, 0.7966, 0.3067], ["N", 0.8687, 0.6335, 0.9707], ["N", 0.0253, 0.4934, 0.5342], ["Si", 0.5024, 0.6714, 0.5867], ["N", 0.0289, 0.189, 0.9322], ["Al", 0.0719, 0.774, 0.2637], ["Si", 0.6626, 0.4833, 0.6406], ["Si", 0.7571, 0.3477, 0.5089], ["Si", 0.4816, 0.0635, 0.3784], ["Si", 0.1043, 0.0738, 0.2155], ["Al", 0.0278, 0.3697, 0.4387], ["Al", 0.5482, 0.6706, 0.7989], ["N", 0.4614, 0.7078, 0.2311], ["N", 0.3766, 0.2815, 0.1311], ["Si", 0.3823, 0.5529, 0.0005], ["Si", 0.5297, 0.483, 0.4254], ["O", 0.2734, 0.2274, 0.9414], ["O", 0.6247, 0.0797, 0.966], ["O", 0.2351, 0.1105, 0.553], ["N", 0.2401, 0.5279, 0.6705], ["O", 0.4523, 0.9301, 0.5953], ["Si", 0.5125, 0.0109, 0.9116], ["N", 0.2325, 0.8152, 0.2455], ["N", 0.5576, 0.9271, 0.8016], ["N", 0.9854, 0.5688, 0.7249], ["O", 0.6032, 0.4203, 0.7466], ["Si", 0.9059, 0.5286, 0.6094], ["Al", 0.9873, 0.6943, 0.4505], ["Si", 0.407, 0.2438, 0.8611], ["N", 0.4779, 0.1748, 0.4754], ["N", 0.3649, 0.3198, 0.7555], ["N", 0.2925, 0.2137, 0.3477], ["O", 0.7959, 0.19, 0.2661], ["Si", 0.6097, 0.1286, 0.5358], ["O", 0.0878, 0.7097, 0.5841], ["O", 0.653, 0.6862, 0.9], ["Al", 0.9048, 0.9513, 0.0879], ["N", 0.8815, 0.7993, 0.7202], ["Si", 0.3502, 0.1681, 0.2222], ["N", 0.8338, 0.0814, 0.0634], ["N", 0.4746, 0.496, 0.1008], ["Si", 0.7604, 0.1027, 0.9378], ["O", 0.3756, 0.9673, 0.364], ["N", 0.0227, 0.1917, 0.1996], ["O", 0.4554, 0.3813, 0.3644], ["Si", 0.5686, 0.438, 0.8756], ["N", 0.6753, 0.6396, 0.1223], ["Si", 0.006, 0.9679, 0.4278], ["O", 0.2532, 0.5818, 0.2383], ["N", 0.6347, 0.1074, 0.6673], ["Si", 0.7219, 0.6101, 0.9873], ["N", 0.7901, 0.007, 0.8258], ["N", 0.6841, 0.8771, 0.619], ["Si", 0.7409, 0.3471, 0.0277], ["O", 0.9956, 0.4156, 0.9146], ["O", 0.8759, 0.3277, 0.4272], ["N", 0.1364, 0.0277, 0.3563], ["N", 0.5005, 0.3271, 0.942], ["N", 0.6381, 0.6272, 0.6594], ["N", 0.6934, 0.4672, 0.9579], ["O", 0.6376, 0.3215, 0.1202], ["O", 0.8576, 0.6493, 0.5424], ["N", 0.9561, 0.8742, 0.9494], ["Si", 0.5733, 0.8957, 0.5264], ["Si", 0.6704, 0.986, 0.7217], ["N", 0.1962, 0.8166, 0.9241], ["Si", 0.3181, 0.7016, 0.2019], ["Si", 0.4413, 0.8797, 0.7194], ["N", 0.8464, 0.8119, 0.1274], ["Al", 0.7621, 0.745, 0.6333], ["N", 0.5833, 0.5698, 0.3271], ["N", 0.4595, 0.5473, 0.8693], ["N", 0.719, 0.2124, 0.4829], ["Si", 0.3909, 0.2821, 0.4371], ["O", 0.0582, 0.9511, 0.5611], ["N", 0.5319, 0.7597, 0.4783], ["Si", 0.8968, 0.9095, 0.8099], ["N", 0.4463, 0.7348, 0.7029], ["Si", 0.1513, 0.5398, 0.3236], ["N", 0.1078, 0.5947, 0.9381]]}, "run_times": ["r²SCAN and HSE06 on the channel's crystal in our DFT code (4 atoms): 11 s on 16 vCPUs (Intel Xeon).", "melt, quench and vibrations of the glass with PET-MAD, 6 runs (130 atoms): 995 to 1,104 s each on 4 vCPUs (Intel Xeon).", "r²SCAN relaxation of the glass in our DFT code, 6 runs (130 atoms): 115 to 200 s each on 16 vCPUs (Intel Xeon).", "levels of the glass in our DFT code, once with HSE06 and twice with dielectric-dependent PBE0, 6 runs (130 atoms): 174 to 273 s each on 16 vCPUs (AMD EPYC, Intel Xeon).", "melt and quench of the insulator on the channel with PET-MAD, 10 runs (307 atoms): 1,317 to 4,318 s each on 16 vCPUs (AMD EPYC).", "r²SCAN relaxation of the stack in our DFT code, 10 runs (397 atoms): 263 to 667 s each on 16 vCPUs (AMD EPYC, Intel Xeon)."]}